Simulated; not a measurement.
{"formula": "Fe3P", "space_group": "I-4", "property": "magnetocrystalline anisotropy and orbital moments", "method": {"name": "r²SCAN with spin–orbit coupling, in the projected form, by second variation, summed by tetrahedra, without the spins' canting", "program": "dft", "known_error": "On 20 ferromagnetic metals in our tests, given their measured structures and orders, it had the measured easy direction for 16 and the anisotropy constant within a factor of two for 10, but another order can reverse its sign. r²SCAN has no unique form for spins that can tilt. On 60 random magnets with small cells, in the DFT code but with smearing, older PAW data and coarser k-meshes, the spin–orbit part in its multicollinear form, which we trust less, differed from the projected form's by a median of 21%, and had the other sign for 6."}, "notes": ["Spin–orbit coupling is added to the collinear state by second variation. In r²SCAN the spin moments within atomic spheres are Fe1 1.99, Fe2 2.67, Fe3 2.61, P −0.08 μB.", "The anisotropy field is 2K/M, the magnetic hardness is √(K/μ₀M²), and the bound on the energy product is for a coercivity as large as that field.", "The anisotropy is for 0 K, and includes the dipolar energy. We haven't tested the orbital moments against measurements.", "An element's sites are numbered as they come in the structure.", "The remaining notes are on the crystal's structure and ground state.", "r²SCAN can give a metal moments that are too large, or that the real one lacks, and can choose the wrong order."], "values": {"anisotropy_constant_MJ_per_m3": 0.16, "anisotropy_energy_meV_per_magnetic_atom": 0.015, "easy_axis": "c", "direction_is_clear_of_the_k_point_error": true, "anisotropy_field_T": 0.22, "magnetic_hardness_parameter": 0.25, "bound_on_the_energy_product_kJ_per_m3": 279, "spin_magnetisation_T": 1.79, "orbital_moments_μB": {"spins along c": {"Fe1": 0.051, "Fe2": 0.057, "Fe3": 0.05}, "spins along a": {"Fe1": 0.035, "Fe2": 0.059, "Fe3": 0.058}}}, "measured": ["Measured: magnetic anisotropy constant -0.55 MJ/m³ (tetragonal, 293 K).", "Measured: saturation magnetisation 1.19 T (tetragonal, 293 K)."], "structure": {"cell": {"a": 9.115, "c": 4.377}, "sites": [["Fe", "8g", 0.0121, 0.1422, 0.2465], ["Fe", "8g", 0.0855, 0.5991, 0.0123], ["Fe", "8g", 0.1859, 0.7121, 0.4904], ["P", "8g", 0.0252, 0.2086, 0.7445]], "relaxed_in": "r²SCAN", "starting_structure": "a calculated one from the Materials Project"}, "ground_state": {"method": "r²SCAN", "program": "dft", "energy_above_hull_meV_per_atom": 0, "magnetic_order": "ferromagnetic"}, "notes_on_the_results": {"notes": ["The easy axis is c. Spins at right angles to it, along a, cost 0.0151 meV per magnetic atom more, so K = 0.159 MJ/m³, to within about 0.046 from the k-points and how they are summed.", "In meV per magnetic atom, the energy along a less that along c is made of +0.0102 from spin–orbit coupling in second variation with smearing, +0.0009 from removing the smearing and +0.0040 from the dipolar fields between the atoms (without a sample's shape). Half the change in each element's spin–orbit energy is Fe +0.0071, P +0.0025. That splits what two elements cause together equally between them, and would add up to the first part if second order were exact.", "Orbital moments are means over a site's atoms, projected on orthogonalised (Löwdin) atomic orbitals, in second variation, and positive where parallel to the atom's spin.", "The dipolar part is summed over the spin density of the run without spin–orbit coupling. It leaves out each atom's field on itself, taking an atom to be all the points that lie nearest to it. With touching spheres as the atoms, it would be +0.0036 meV per magnetic atom, in place of +0.0040.", "In its projected form, r²SCAN sees the spin density only along the direction that is being tested, so a tilt of the spins away from that direction has no exchange field. Symmetry lets the spins cant when they lie along some of these directions. The projected form leaves out the energy of that canting, which can exceed the whole anisotropy, and reverse its sign.", "The finest k-mesh has 1,536 points. The directions' energies are summed on it by tetrahedra, which have no smearing but converge more slowly with the k-mesh. The density, the spin and orbital moments and the elements' shares have a Gaussian smearing of 0.1 eV. The PAW data and the cutoff, of 561 eV, are the defaults of the DFT code."]}, "run_times": {"this_property": ["r²SCAN single point (16 atoms, 192 k-points, spin-polarised): 54 s on 4 vCPUs (Intel Xeon).", "NumPy and SciPy, dipolar sum over the spin density: 7 s on 4 vCPUs (Intel Xeon).", "r²SCAN single point with force-theorem magnetic anisotropy, continued from the converged state (16 atoms, 192 k-points, 1,536-point k-mesh for the non-self-consistent bands, spin-polarised): 11 min on 4 vCPUs (Intel Xeon).", "Together these used 46 vCPU-minutes."]}}